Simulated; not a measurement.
{"formula": "Hf6In2Al", "space_group": "P-62m", "property": "electric field gradients and quadrupole couplings", "method": {"name": "r²SCAN", "program": "dft", "known_error": "In our tests on 74 crystals, 83 quadrupole couplings of various elements lay typically 10% from the measured ones, and within 25% four times in five, though small ones can be far off."}, "notes": ["The gradients are for atoms at rest. Vzz is the tensor's principal value of largest size. A coupling is the size of eQVzz/h, for the isotope's tabulated quadrupole moment Q (Stone, IAEA, INDC(NDS)-0833, 2021). A site's number counts its element's sites in the structure's order.", "Spin–orbit coupling is left out, which can move the gradients at and beside Hf and In. In our tests it moved some heavy elements' by next to nothing, and Bi's in Bi₂Se₃ by over half."], "caution": "Some of these results are doubtful; see the notes after them.", "structure": {"cell": {"a": 8.082, "c": 3.418}, "sites": [["Hf", "3f", 0.2677, 0, 0], ["Hf", "3g", 0.6217, 0, 0.5], ["In", "2c", "1/3", "2/3", 0], ["Al", "1b", 0, 0, 0.5]], "relaxed_in": "r²SCAN", "starting_structure": "a calculated one from the Alexandria database"}, "values": {"sites": {"Hf1": {"Vzz_1e21_V_per_m2": -13.9, "asymmetry": 0.36, "isotope": "177Hf", "quadrupole_coupling_size_MHz": 1133, "highest_NQR_line_MHz": 240}, "Hf2": {"Vzz_1e21_V_per_m2": -19.0, "asymmetry": 0.94, "isotope": "177Hf", "quadrupole_coupling_size_MHz": 1547, "highest_NQR_line_MHz": 300}, "In": {"Vzz_1e21_V_per_m2": 18.8, "asymmetry": 0.0, "isotope": "115In", "quadrupole_coupling_size_MHz": 351, "highest_NQR_line_MHz": 58.4}, "Al": {"Vzz_1e21_V_per_m2": 1.63, "asymmetry": 0.0, "Vzz_axis": "along c", "isotope": "27Al", "quadrupole_coupling_size_MHz": 5.78, "highest_NQR_line_MHz": 1.74}}}, "ground_state": {"method": "r²SCAN", "program": "dft", "energy_above_hull_meV_per_atom": 50, "magnetic_order": "none"}, "notes_on_the_results": {"notes": ["By Löwdin's projections, Al's p orbital along the axis of Vzz holds 0.76 electrons, and the two across it 0.93 each on average. These counts move charge from anions to cations, so they compare only between sites with like neighbours, and to about 0.03 electron. In our tests an imbalance of under 0.2 electron followed the gradient poorly.", "At Hf1, Hf2 and In, a coarser mesh of k-points may change the gradient by up to a quarter, or by 0.04 × 10²¹ V/m² where it is small.", "Where the asymmetry is near 1, Vzz's sign and axis say little."]}, "run_times": {"this_property": ["r²SCAN single point with electric field gradients (9 atoms, 2,400 k-points): 68 s on 16 vCPUs (Intel Xeon).", "r²SCAN single point with electric field gradients (9 atoms, 1,216 k-points): 99 s on 4 vCPUs (Intel Xeon).", "r²SCAN single point (9 atoms, 504 k-points): 71 s on 4 vCPUs (Intel Xeon).", "Together these used 29 vCPU-minutes."]}}